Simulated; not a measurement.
{"formula": "TiCo", "space_group": "Pm-3m", "property": "the elastic constants, and the bulk, shear and Young's moduli, in a hybrid", "method": {"name": "small strains in a hybrid, starting from the crystal as relaxed in B3LYP", "program": "dft", "run_in": "B3LYP", "in_general": "The crystal is strained slightly along each independent direction, in the hybrid that relaxed it and its own magnetic order. Each cell's atoms are relaxed on a coarse k-mesh, and r²SCAN's change of stress on a fine one corrects for that, except in a magnetic or correlated insulator, or where a strain nearly closes r²SCAN's gap. The moduli are Hill's means at 0 K. The DFT code relaxes the crystal and each strained cell's atoms, and gives the stresses. Our own scripts combine them and fit the constants.", "caveats": ["Those differ slightly, which adds to the error of any difference between the runs, and can by itself fail a check."]}, "caution": "Some of these results are doubtful; see the notes after them.", "values": {"bulk_modulus_in_GPa": 144, "shear_modulus_in_GPa": 94, "Young's_modulus_in_GPa": 232}, "structure": {"cell": {"a": 3.03}, "sites": [["Ti", "1a", 0, 0, 0], ["Co", "1b", 0.5, 0.5, 0.5]], "relaxed_in": "B3LYP", "starting_structure": "a calculated one from the Materials Project"}, "notes_on_the_results": {"notes": ["The DFT code strained the relaxed crystal in B3LYP. Its largest moment is 1.64 μB. Its stresses are corrected for a coarse k-mesh by runs of r²SCAN. r²SCAN has next to no gap there, so a second coarse mesh checks that correction. With unscreened exchange a metal's shear constants may be further off. HSE06 is poor for d metals. In a magnetic alloy or element, B3LYP has several states of the d orbitals, and one of lower symmetry may lie below this one. In our tests in HSE06 one did in four of eight such metals, by 0.04 to 0.21 eV per atom.", "Elastic constants in GPa (atoms relaxed under strains of about 2%): C₁₁ = 264, C₁₂ = 84.4, C₄₄ = 97.4.", "A polycrystal, by Hill's mean: bulk modulus 144 GPa, shear modulus 94.3 GPa, Young's modulus 232 GPa, Poisson's ratio 0.23.", "With 2,000 k-points on the coarse mesh in place of 1,458, the bulk and shear moduli are 145 and 94.2 GPa, and single strains' stiffnesses move by up to 2%.", "Held at B3LYP's lattice and not its own, and with its atoms relaxed, r²SCAN gives a bulk modulus of 133 GPa and a shear modulus of 84.8 GPa."], "on_the_method": {"caveats": ["The DFT code strained the relaxed crystal in B3LYP. Its largest moment is 1.64 μB. Its stresses are corrected for a coarse k-mesh by runs of r²SCAN.", "With 2,000 k-points on the coarse mesh in place of 1,458, the bulk and shear moduli are 145 and 94.2 GPa, and single strains' stiffnesses move by up to 2%.", "r²SCAN has next to no gap there, so a second coarse mesh checks that correction. With unscreened exchange a metal's shear constants may be further off. HSE06 is poor for d metals. In a magnetic alloy or element, B3LYP has several states of the d orbitals, and one of lower symmetry may lie below this one. In our tests in HSE06 one did in four of eight such metals, by 0.04 to 0.21 eV per atom."]}}, "run_times": {"this_calculation": ["r²SCAN relaxation in a fixed cell for the elastic constants, 3 runs (2 atoms, 27×27×27 k-mesh, spin-polarised, 1 step): 22 to 53 s each on 16 vCPUs, summing to 2.1 min.", "B3LYP relaxation in a fixed cell for the elastic constants, 3 runs (2 atoms, 1,458 k-points, spin-polarised, 1 step): 84 s to 4.0 min each on 16 vCPUs (Intel Xeon), summing to 9.4 min.", "r²SCAN single point for the elastic constants, 5 runs (2 atoms, spin-polarised): from 7 s (1,458 k-points) to 15 s (2,000 k-points) on 4 vCPUs (Intel Xeon), summing to 59 s.", "r²SCAN single point for the elastic constants (2 atoms, 27×27×27 k-mesh, spin-polarised): 29 s on 4 vCPUs (Intel Xeon).", "r²SCAN single point for the elastic constants, 2 runs (2 atoms, 27×27×27 k-mesh, spin-polarised): 54 to 56 s each on 16 vCPUs (Intel Xeon).", "B3LYP single point for the elastic constants, 2 runs (2 atoms, 2,000 k-points, spin-polarised): 2.8 to 3.7 min each on 16 vCPUs.", "Together these used 5.4 vCPU-hours."]}}